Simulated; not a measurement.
{"material": "amorphous In₀.₇Ca₀.₃O₁.₃₅ on 4H-SiC", "family": "amorphous insulators on GaN and silicon carbide", "design": {"channel": "4H-SiC", "host": "In", "guest": "Ca", "share": 0.3, "nitrogen": 0}, "what": "one cell of amorphous In₀.₇Ca₀.₃O₁.₃₅", "formula": "Ca15In34O66", "method": "Quenched from the melt with the learned potential PET-MAD, which also gave the vibrations, and relaxed with its cell in r²SCAN (our DFT code). The gap with vibrations is from one snapshot, so its difference from the gap at rest is noisy. A gap is at Γ. It passes over one filled level for every 20 anions, and up to as many empty ones that are spread over fewer than ten atoms. The optical permittivity is from r²SCAN in VASP.", "check_against_measurements": {"summary": "Barriers for holes were compared with 18 photoemission values from three groups, mostly of simple oxides on GaN. A change of insulator within one group's values was 0.63 eV off, against 1.03 eV for predicting no change, but among the metal oxides alone it was hardly better than predicting no change. Barriers for electrons failed the same check (1.6 eV off, no better than no change), and oxynitrides, the interface's own dipole and the other properties are unchecked.", "properties": {"barrier for holes": {"bar": "missed, with an error in a change of 0.63 eV, where 0.5 was allowed and predicting no change gives 1.03", "least_change_taken_as_resolved": "0.65 eV"}}, "failed": {"barrier for electrons": "an error in a change of 1.63 eV, against a bar of 0.50 and 1.60 for predicting no change"}}, "known_limit": "Against 12 measured cases on GaN and SiC, ten of this method's conduction edges were within about 0.8 eV, as often high as low. MgO's was about 3 eV too low, and that of an oxide of Al and Ti 1.5 eV too high. So a change in the barrier for electrons between insulators was no better than predicting none.", "caveats": ["By our own rule, a cell is partly crystallised if its cations' strongest Bragg peak is over half a perfect crystal's. Glassy ones have 0.15 to 0.4 of it, and some lie between.", "The hybrid's gaps of these glasses can miss those of real films by about 2 eV either way. Silica's is 9.9 eV against a measured 8.9 (Afanas'ev and Stesmans, 2000), and MgO's barriers on GaN are 2.3 eV for holes and 0.1 for electrons, against a measured 1.2 and 2.8 (Supardan and colleagues, 2019)."], "quench_ps": 13.8, "partly_crystallised": false, "density_g_cm3": 5.571, "optical_permittivity_zz": 4.068, "gap_ev": {"r2scan": 1.713, "hse06": 2.633, "dielectric_dependent_pbe0": 3.318, "dielectric_dependent_pbe0_with_vibrations": 3.089}, "cations": {"Ca": {"anions_around": 6.0, "median_bond_angstrom": 2.379}, "In": {"anions_around": 5.235, "median_bond_angstrom": 2.157}}, "largest_force_left_ev_angstrom": 0.04, "structure_from_learned_potential": {"lattice_angstrom": [[11.849, 0.0, 0.0], [0.0, 11.849, 0.0], [0.0, 0.0, 11.849]], "sites_fractional": [["O", 0.0544, 0.717, 0.3409], ["O", 0.3923, 0.4375, 0.8936], ["In", 0.5442, 0.8833, 0.6824], ["O", 0.4067, 0.8267, 0.5874], ["In", 0.2148, 0.6934, 0.9653], ["In", 0.4917, 0.9726, 0.2206], ["Ca", 0.6178, 0.1915, 0.5689], ["In", 0.4683, 0.7663, 0.4325], ["O", 0.9352, 0.3776, 0.5237], ["In", 0.5946, 0.4707, 0.6005], ["O", 0.3913, 0.676, 0.9822], ["In", 0.713, 0.6989, 0.5308], ["In", 0.3432, 0.0437, 0.8024], ["O", 0.9364, 0.2196, 0.3392], ["Ca", 0.59, 0.4935, 0.3436], ["In", 0.3873, 0.659, 0.1718], ["Ca", 0.4421, 0.6047, 0.8053], ["O", 0.1565, 0.3812, 0.8437], ["O", 0.5268, 0.0081, 0.0081], ["Ca", 0.3694, 0.1484, 0.0465], ["O", 0.5562, 0.5952, 0.1845], ["Ca", 0.0266, 0.2995, 0.1758], ["O", 0.7677, 0.1252, 0.1113], ["In", 0.0873, 0.3019, 0.447], ["O", 0.6947, 0.8751, 0.591], ["O", 0.6775, 0.7904, 0.0084], ["In", 0.1943, 0.0666, 0.2967], ["In", 0.487, 0.832, 0.9643], ["O", 0.6755, 0.2886, 0.9595], ["O", 0.3351, 0.7194, 0.3347], ["O", 0.1507, 0.3781, 0.3029], ["O", 0.4179, 0.4736, 0.6539], ["O", 0.4875, 0.2816, 0.1314], ["Ca", 0.858, 0.194, 0.9506], ["O", 0.7722, 0.5451, 0.426], ["O", 0.7455, 0.0357, 0.8679], ["O", 0.8286, 0.5766, 0.9583], ["O", 0.8151, 0.669, 0.1868], ["O", 0.03, 0.1712, 0.5593], ["In", 0.8214, 0.9593, 0.7291], ["In", 0.0095, 0.7687, 0.771], ["In", 0.6552, 0.2494, 0.1359], ["In", 0.1262, 0.2165, 0.9255], ["In", 0.8286, 0.492, 0.1208], ["O", 0.2153, 0.2773, 0.0699], ["O", 0.561, 0.7667, 0.8079], ["O", 0.1811, 0.4133, 0.5692], ["O", 0.0208, 0.5895, 0.7456], ["In", 0.3429, 0.3769, 0.5153], ["O", 0.6487, 0.7685, 0.3711], ["In", 0.2659, 0.815, 0.688], ["In", 0.881, 0.0959, 0.4764], ["In", 0.7076, 0.4151, 0.8443], ["O", 0.7115, 0.5845, 0.6797], ["O", 0.9416, 0.9639, 0.5945], ["O", 0.2535, 0.6538, 0.7792], ["O", 0.014, 0.1395, 0.047], ["O", 0.1192, 0.5491, 0.0197], ["In", 0.2509, 0.4336, 0.9945], ["Ca", 0.5934, 0.1438, 0.8534], ["O", 0.7948, 0.1378, 0.6453], ["In", 0.8209, 0.3716, 0.3832], ["O", 0.6012, 0.3273, 0.7263], ["In", 0.6509, 0.7459, 0.1852], ["O", 0.496, 0.9495, 0.3998], ["O", 0.8911, 0.7123, 0.5121], ["O", 0.0731, 0.7891, 0.9408], ["O", 0.2172, 0.7192, 0.1419], ["In", 0.7094, 0.6786, 0.8559], ["O", 0.9442, 0.482, 0.2601], ["O", 0.239, 0.0066, 0.6656], ["O", 0.7204, 0.3887, 0.2253], ["In", 0.7177, 0.9681, 0.0325], ["Ca", 0.983, 0.4752, 0.8998], ["O", 0.0077, 0.1855, 0.7978], ["O", 0.5052, 0.0492, 0.6993], ["Ca", 0.3293, 0.3216, 0.2487], ["O", 0.1731, 0.9312, 0.4146], ["O", 0.9148, 0.3612, 0.037], ["O", 0.3537, 0.0759, 0.2201], ["O", 0.404, 0.2342, 0.5992], ["In", 0.01, 0.8448, 0.477], ["Ca", 0.5091, 0.4613, 0.0463], ["In", 0.071, 0.0501, 0.6874], ["Ca", 0.898, 0.7455, 0.0287], ["Ca", 0.3515, 0.0589, 0.5174], ["Ca", 0.9124, 0.0382, 0.2078], ["O", 0.358, 0.8727, 0.8345], ["O", 0.6678, 0.9333, 0.2099], ["O", 0.8848, 0.9435, 0.3749], ["In", 0.1867, 0.8176, 0.2786], ["Ca", 0.8903, 0.5383, 0.6176], ["O", 0.6031, 0.5414, 0.8955], ["O", 0.7107, 0.1087, 0.4225], ["In", 0.896, 0.6382, 0.3423], ["O", 0.8365, 0.7859, 0.7965], ["O", 0.2365, 0.1887, 0.4106], ["O", 0.4263, 0.4126, 0.3766], ["O", 0.8608, 0.3962, 0.7682], ["O", 0.4747, 0.8157, 0.1473], ["Ca", 0.1389, 0.5523, 0.2288], ["In", 0.9149, 0.266, 0.6678], ["O", 0.2106, 0.0597, 0.9275], ["O", 0.1099, 0.9627, 0.1839], ["O", 0.551, 0.6203, 0.5053], ["In", 0.175, 0.5082, 0.7146], ["O", 0.1064, 0.7962, 0.6271], ["O", 0.6637, 0.3569, 0.4837], ["In", 0.6929, 0.9396, 0.3952], ["In", 0.4211, 0.3259, 0.7577], ["In", 0.0581, 0.9696, 0.9908], ["O", 0.3294, 0.4906, 0.1452], ["O", 0.9964, 0.9526, 0.8137], ["O", 0.4039, 0.1922, 0.8664], ["O", 0.8934, 0.9253, 0.0587]]}, "structure_after_r2scan": {"lattice_angstrom": [[11.852, -0.001, 0.202], [-0.001, 11.911, -0.099], [0.202, -0.099, 11.746]], "sites_fractional": [["O", 0.0528, 0.7181, 0.3403], ["O", 0.3957, 0.4399, 0.8969], ["In", 0.5402, 0.8834, 0.6879], ["O", 0.4087, 0.8305, 0.5863], ["In", 0.2144, 0.6929, 0.9652], ["In", 0.4948, 0.9742, 0.2181], ["Ca", 0.6167, 0.1891, 0.5713], ["In", 0.4687, 0.7656, 0.4308], ["O", 0.9316, 0.3775, 0.523], ["In", 0.5925, 0.4693, 0.5993], ["O", 0.3905, 0.681, 0.9806], ["In", 0.7096, 0.6971, 0.5351], ["In", 0.345, 0.05, 0.7943], ["O", 0.9345, 0.2184, 0.338], ["Ca", 0.5878, 0.4945, 0.344], ["In", 0.386, 0.661, 0.1706], ["Ca", 0.4465, 0.6034, 0.8063], ["O", 0.1652, 0.3803, 0.8402], ["O", 0.5278, 0.0072, 0.0154], ["Ca", 0.3649, 0.1444, 0.0484], ["O", 0.5537, 0.5954, 0.186], ["Ca", 0.0255, 0.3009, 0.1752], ["O", 0.7635, 0.1255, 0.1117], ["In", 0.0854, 0.3041, 0.4466], ["O", 0.6943, 0.8732, 0.594], ["O", 0.6819, 0.7894, 0.0089], ["In", 0.1889, 0.0702, 0.2957], ["In", 0.4875, 0.8336, 0.9645], ["O", 0.6796, 0.29, 0.9589], ["O", 0.3333, 0.7241, 0.3361], ["O", 0.147, 0.3805, 0.3008], ["O", 0.4114, 0.4682, 0.6544], ["O", 0.4843, 0.2791, 0.1284], ["Ca", 0.8596, 0.1938, 0.9511], ["O", 0.7688, 0.5441, 0.4282], ["O", 0.746, 0.0339, 0.8691], ["O", 0.8315, 0.5769, 0.9581], ["O", 0.8143, 0.6672, 0.1883], ["O", 0.0298, 0.1704, 0.5564], ["In", 0.8202, 0.9531, 0.7292], ["In", 0.0128, 0.7685, 0.7704], ["In", 0.652, 0.2507, 0.1355], ["In", 0.1262, 0.2178, 0.9241], ["In", 0.8295, 0.4913, 0.1194], ["O", 0.2135, 0.278, 0.0692], ["O", 0.5654, 0.7653, 0.8093], ["O", 0.1803, 0.411, 0.5668], ["O", 0.0273, 0.5895, 0.7437], ["In", 0.3427, 0.364, 0.5161], ["O", 0.6492, 0.7656, 0.3732], ["In", 0.2662, 0.8171, 0.6887], ["In", 0.8795, 0.0951, 0.4781], ["In", 0.7062, 0.416, 0.8417], ["O", 0.7089, 0.5805, 0.6817], ["O", 0.9418, 0.9651, 0.5949], ["O", 0.2583, 0.6568, 0.7781], ["O", 0.0129, 0.1401, 0.0477], ["O", 0.1183, 0.5501, 0.0192], ["In", 0.25, 0.4336, 0.9956], ["Ca", 0.596, 0.144, 0.8564], ["O", 0.7932, 0.1409, 0.6479], ["In", 0.8186, 0.371, 0.3834], ["O", 0.599, 0.3306, 0.7255], ["In", 0.6505, 0.7443, 0.1851], ["O", 0.4967, 0.9495, 0.3979], ["O", 0.8888, 0.7112, 0.5149], ["O", 0.076, 0.7906, 0.9398], ["O", 0.2163, 0.7192, 0.1427], ["In", 0.7119, 0.6771, 0.8584], ["O", 0.9421, 0.482, 0.2591], ["O", 0.2395, 0.006, 0.6631], ["O", 0.719, 0.3892, 0.2235], ["In", 0.7205, 0.9662, 0.0334], ["Ca", 0.9865, 0.4743, 0.896], ["O", 0.0083, 0.1892, 0.7974], ["O", 0.5128, 0.0515, 0.7024], ["Ca", 0.3263, 0.325, 0.2483], ["O", 0.1714, 0.937, 0.4143], ["O", 0.9191, 0.3608, 0.0341], ["O", 0.3522, 0.0716, 0.2232], ["O", 0.4004, 0.2261, 0.6034], ["In", 0.0073, 0.8432, 0.4776], ["Ca", 0.5089, 0.4587, 0.0487], ["In", 0.0707, 0.0517, 0.6854], ["Ca", 0.9, 0.7452, 0.0306], ["Ca", 0.3488, 0.0544, 0.5063], ["Ca", 0.907, 0.0416, 0.2094], ["O", 0.3678, 0.8801, 0.8277], ["O", 0.6708, 0.9301, 0.211], ["O", 0.8848, 0.9414, 0.3756], ["In", 0.1866, 0.8212, 0.2788], ["Ca", 0.8932, 0.5399, 0.6198], ["O", 0.6042, 0.5428, 0.9013], ["O", 0.7114, 0.1047, 0.4239], ["In", 0.8929, 0.6386, 0.3428], ["O", 0.8387, 0.7823, 0.7933], ["O", 0.2365, 0.1941, 0.407], ["O", 0.4268, 0.4083, 0.3765], ["O", 0.8628, 0.4002, 0.767], ["O", 0.4762, 0.815, 0.1483], ["Ca", 0.1366, 0.5536, 0.231], ["In", 0.9147, 0.2662, 0.6679], ["O", 0.2107, 0.0621, 0.9232], ["O", 0.1096, 0.9649, 0.1825], ["O", 0.5468, 0.6205, 0.5115], ["In", 0.184, 0.51, 0.7114], ["O", 0.11, 0.7956, 0.623], ["O", 0.6589, 0.3536, 0.4796], ["In", 0.6919, 0.9367, 0.3969], ["In", 0.4187, 0.3251, 0.7608], ["In", 0.0584, 0.9713, 0.9891], ["O", 0.3272, 0.4931, 0.1463], ["O", 0.9979, 0.9523, 0.8131], ["O", 0.4068, 0.193, 0.8699], ["O", 0.8943, 0.9254, 0.0591]]}, "run_times": ["r²SCAN and HSE06 on the channel's crystal in our DFT code (8 atoms): 8 s on 16 vCPUs (Intel Xeon).", "melt, quench and vibrations of the glass with PET-MAD, 6 runs (115 atoms): 1,705 to 2,673 s each on 4 vCPUs (AMD EPYC).", "r²SCAN relaxation of the glass in our DFT code, 6 runs (115 atoms): 156 to 568 s each on 16 vCPUs (Intel Xeon).", "levels of the glass in our DFT code, once with HSE06 and twice with dielectric-dependent PBE0, 6 runs (115 atoms): 497 to 1,709 s each on 16 vCPUs (Intel Xeon).", "melt and quench of the insulator on the channel with PET-MAD, 10 runs (288 atoms): 1,103 to 1,946 s each on 16 vCPUs (AMD EPYC).", "r²SCAN relaxation of the stack in our DFT code, 10 runs (384 atoms): 198 to 537 s each on 16 vCPUs (AMD EPYC, Intel Xeon)."]}